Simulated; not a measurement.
{"formula": "Th3Am2O9", "space_group": "I-4m2", "property": "refractive index and optical absorption", "method": {"name": "r²SCAN by independent particles, moved to HSE06's gap, without excitons, local fields, phonons or spin–orbit coupling", "program": "dft"}, "notes": ["Optical spectrum by independent particles, in the DFT code with r²SCAN, without excitons, local fields, phonons or spin–orbit coupling. Every transition is moved up by 1.82 eV, which makes the least direct gap 1.96 eV, as in HSE06. That is also its band gap.", "The remaining notes are on the crystal's structure and ground state.", "Nearly all the compounds of Am from which the hull is built are copies of like elements' compounds, so a missing competing phase is likelier than usual.", "A partly filled 5f shell has several states in r²SCAN, and a calculation can end in one that is up to 0.1 eV per atom above the lowest, with another gap and another ranking of the magnetic orders. In our tests against measurement, r²SCAN bound trivalent americium too weakly, by about 0.8 eV for each Am atom, and tetravalent by 0.4. So it can make americium divalent where it really isn't.", "The ground state's moments on americium are the spins alone, without the orbital moments that spin–orbit coupling brings. In trivalent americium, the usual kind, the orbital moment cancels the spin, so americium may really have no moment.", "r²SCAN puts the filled 5f levels of americium too high and the empty ones too low, so the real gap may be much wider than r²SCAN's, as it was by 1.5 to 2 eV in our tests of three dioxides.", "With spin–orbit coupling a gap in r²SCAN is usually too narrow, so it needn't be nearer the real one than the gap without.", "r²SCAN can choose the wrong magnetic order, or give one to a crystal that really has none."], "caution": "Some of these results are doubtful; see the notes after them.", "values": {"refractive_index_at_589_nm": null, "onset_of_direct_absorption_at_1_per_μm_eV": null}, "structure": {"cell": {"a": 3.943, "c": 27.722}, "sites": [["Th", "2a", 0, 0, 0], ["Th", "4e", 0, 0, 0.3986], ["Am", "4e", 0, 0, 0.197], ["O", "2c", 0, 0.5, 0.25], ["O", "4f", 0, 0.5, 0.0486], ["O", "4f", 0, 0.5, 0.1486], ["O", "4f", 0, 0.5, 0.5528], ["O", "4f", 0, 0.5, 0.6556]], "relaxed_in": "r²SCAN", "starting_structure": "a guess, made by putting other elements into another crystal's structure, with its cell estimated from like compounds, by learned potentials and a fit to DFT's volumes"}, "ground_state": {"method": "r²SCAN", "program": "dft", "energy_above_hull_meV_per_atom": 48, "magnetic_order": "ferromagnetic", "kind_of_order_is_decided_in_this_method": false}, "notes_on_the_results": {"notes": ["The unshifted direct gap is under 0.15 eV. The dipoles grow as one over that gap, and a shift doesn't shrink them, so the absorption near the edge can be far too high. So none of the figures in these notes is given as a value.", "The transition across r²SCAN's least direct gap, at Γ, is weak: its Kane energy 2|p|²/m is 0.01 eV, as a mean over polarisations (0.02 across c and 0.00 along c). That is summed over the 2 transitions within about 0.03 eV of the lowest. No transition at that point up to 3.0 eV higher has a mean Kane energy of 1 eV.", "Averaged over polarisations, absorption reaches 1 per μm (10⁴ cm⁻¹) at 1.96 eV, which is at the band gap of 1.96 eV, and 10 per μm at 2.41 eV. At 589 nm (2.10 eV) it is 1.6 per μm.", "Some polarisation reaches 1 per μm at 1.96 eV, and at 2.18 eV all of them do, a spread of 0.22 eV. By axis, it is first reached at 1.96 eV across c and 2.18 eV along c. In between, the strongest absorption falls back to 1.3 per μm, at 2.18 eV.", "Up to 9 eV, the mean ε₂, smoothed by 0.1 eV, has peaks of 1.6 at 2.5 eV, 1.4 at 3.0 eV and 1.4 at 4.8 eV.", "With the ions held, the mean permittivity is 4.57 in the static limit, for a long-wave index of 2.14 and a birefringence of 0.071. At 589 nm the mean refractive index is 2.24 (2.24 across c and 2.25 along c), with a birefringence of 0.010. That photon's energy lies above the direct gap, so the index there is the real part of a complex one, and can change fast with the wavelength. The mean index doesn't rise from 656 nm to 486, where it is 2.32 and 2.20, so it has no Abbe number.", "Sunlight (AM1.5G) offers 15.5 mA/cm² above the band gap of 1.96 eV, of which a film 500 nm thick on a mirror, with no reflection at its front, absorbs 14.3. With only the radiative loss of a perfect absorber with that gap, the film's efficiency would be 21.9%.", "The shift exceeds the gap that it corrects, so the strength of the absorption near the edge is uncertain. In a magnet one shift for all transitions is crude, and those within an ion's own shell, which colour many such crystals, are missing. With Am, spin–orbit coupling could lower the edge by anything from almost nothing to about 1.2 eV, and no value from this spectrum is corrected for that. If p, d or f levels of Am form a band edge, spin–orbit coupling mixes them, which can brighten a weak or forbidden transition, though not one that parity forbids, and can shrink the spread between polarisations. r²SCAN misplaces the f levels of Am, so the transitions from or to them are unreliable.", "The remaining notes are on the crystal's structure and ground state.", "The magnetic order is undecided, since the lowest states are too close to rank with confidence."], "on_the_method": {"known_error": "Our tests don't cover a spectrum that fails its checks."}}, "run_times": {"this_property": ["HSE06 single point with band energies, 2 runs (14 atoms, 49 k-points, bands at 5 k-points, spin-polarised): 2.4 to 3.0 min each on 16 vCPUs (AMD EPYC).", "PBEsol+U single point, 2 runs (14 atoms, 25 k-points, spin-polarised): 30 to 31 s each on 4 vCPUs (Intel Xeon).", "PBEsol+U search for the lowest filling of the orbitals (14 atoms, 25 k-points, spin-polarised, light settings): 90 s on 4 vCPUs (Intel Xeon).", "r²SCAN single point with independent-particle optics, 2 runs (14 atoms, 576 k-points, spin-polarised): 2.1 min (1 k-point for the optics, 77 empty bands) and 9.7 min (106 empty bands, k·p interpolation between the k-points) on 16 vCPUs (Intel Xeon).", "Together these used 4.8 vCPU-hours."]}}